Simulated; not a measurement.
{"formula": "Sr2NiSbO6", "space_group": "C2/m", "property": "magnetic moments under pressure", "method": {"name": "r²SCAN+U (U = 2.4 eV on Ni), from cells of slightly less and more volume with the shape and atoms relaxed, at 0 K", "program": "dft", "known_error": "In our tests of r²SCAN on three strongly magnetic metals, the net moment's fall with pressure was within 12% of the measured one in two of them, but three times too small in YFe₂, and in 29 crystals whose d ln m/d ln V was 1 or more, another meta-GGA found no magnetic order in half, and typically differed by a factor of two in the rest."}, "notes": ["The values leave out spin–orbit coupling.", "The remaining notes are on the crystal's structure and ground state.", "r²SCAN+U can choose the wrong magnetic order, or give one to a crystal that really has none.", "With a U, an order of the d orbitals can distort a crystal far more than it really does."], "caution": "Some of these results are doubtful; see the notes after them.", "values": {"log_moment_slope_with_log_volume": 2.31, "hydrostatic_bulk_modulus_GPa": 133}, "structure": {"cell": {"a": 9.695, "b": 5.475, "c": 5.525, "beta": 123.66}, "sites": [["Sr", "4i", 0.2525, 0, 0.7598], ["Ni", "2a", 0, 0, 0], ["Sb", "2d", 0, 0.5, 0.5], ["O", "4i", 0.2602, 0, 0.3102], ["O", "8j", 0.0299, 0.2466, 0.7842]], "relaxed_in": "r²SCAN+U (U = 2.4 eV on Ni)", "starting_structure": "a calculated one from the Open Quantum Materials Database"}, "ground_state": {"method": "r²SCAN+U", "program": "dft", "energy_above_hull_meV_per_atom": 41, "magnetic_order": "ferromagnetic"}, "notes_on_the_results": {"notes": ["With 2% less and more volume (steps of 0.02 in ln V), and the shape and atoms relaxed, in the same magnetic order, the pressure changes by +2.82 and −2.50 GPa, which is a bulk modulus of 133 GPa. Each 1% of volume changes a by 0.37%, b by 0.26% and c by 0.25%, and the angles too.", "The integral of the spin density's size, which is 0.17 μB per atom, changes by −4.33% when squeezed and by +4.90% when stretched, so d ln m/d ln V is 2.31. The net moment doesn't change.", "Its elastic constants didn't settle whether the structure is mechanically stable, and these results are for it with its symmetry kept.", "The remaining notes are on the crystal's structure and ground state.", "The crystal's relaxation began in space group Fm-3m with 10 atoms in the primitive cell, and didn't keep that symmetry.", "The crystal comes out as a metal with its U, which suits insulators: a U favours moments, and an order of charges or orbitals that would open a gap can be missed."]}, "run_times": {"this_property": ["r²SCAN+U relaxation in a fixed cell, 9 runs (10 atoms, 9×9×9 k-mesh, spin-polarised): from 25 s (1 step) to 74 s (4 steps) on 16 vCPUs (Intel Xeon), summing to 7.2 min."]}}